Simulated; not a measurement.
{"formula": "Rh7Ir4Pt", "space_group": "P-1", "property": "relaxed structure and formation energy", "method": {"name": "r²SCAN", "program": "our DFT code", "known_error": "On alloys and other crystals with few anions or none in our tests, it missed measured formation enthalpies by 0.05 eV per atom and volumes by 1.5% on average. Its competing phases and elements may have used any of our builds. Put on one zero, their energies agreed within 0.13 meV per atom in nine of ten, but about one magnetic run in fifty ended in another state."}, "notes": ["A learned potential took the relaxation's first steps, and DFT finished it. No distortion of lower symmetry was looked for, except any that an order of spins or orbitals brings, so the crystal may be unstable against one.", "The values with spin–orbit coupling rest on a further run, with no atom moved. All the others leave it out. In our tests on six compounds, our DFT code and VASP differed by 0.01 eV per atom on average in the coupling's effect on the formation energy.", "The hull is built from a list of measured and predicted phases of these elements, in the same method. Most of those were relaxed by a learned potential and then loosely by DFT, which in a few left the potential's cell as it was.", "In our tests the cohesive energies of 22 transition metals missed by 0.4 eV per atom on average, and a compound carries its elements' errors in proportion.", "The states at the Fermi level are averaged over about 0.1 eV.", "A label such as Rh1 counts that element's sites, in the structure's order.", "The formation energy is relative to fcc Rh, fcc Ir and fcc Pt.", "Our list of phases has no other structure of this formula, so none was compared."], "values": {"formation_energy_eV_per_atom": -0.026, "energy_above_hull_meV_per_atom": 8, "cohesive_energy_eV_per_atom": 6.05, "band_gap_eV": 0.0, "states_at_fermi_level_per_eV_per_atom": 1.08, "unenhanced_sommerfeld_coefficient_mJ_per_K2_per_mol_of_atoms": 2.55, "density_g_per_cm3": 16.66, "volume_Å3_per_atom": 13.99, "magnetic_order": "none", "formation_energy_with_spin_orbit_eV_per_atom": -0.037, "band_gap_with_spin_orbit_eV": 0.0, "states_at_fermi_level_with_spin_orbit_per_eV_per_atom": 1.09, "dimensions_of_bonding": 3, "is_polar": false, "nearest_neighbours_Å": {"Rh–Rh": 2.66, "Rh–Ir": 2.67, "Rh–Pt": 2.7}, "neighbours": {"Rh1": "6 Rh (2 at 2.68, 2 at 2.71 and 2 at 2.72 Å), 4 Ir (2 at 2.69 and 2 at 2.72 Å) and 2 Pt at 2.71 Å [cuboctahedron]", "Rh2 and Rh3": "6 Ir at 2.67 to 2.73 Å, 5 Rh at 2.66 to 2.74 Å and 1 Pt at 2.72 to 2.73 Å [cuboctahedron]", "Rh4": "7 Rh at 2.67 to 2.74 Å, 3 Ir (2 at 2.69 and 1 at 2.70 Å) and 2 Pt at 2.70 and 2.73 Å [cuboctahedron]", "Ir1": "9 Rh (5 at 2.69, 2 at 2.70 and 2 at 2.72 Å) and 3 Ir (1 at 2.69, 1 at 2.70 and 1 at 2.71 Å) [cuboctahedron]", "Ir2": "8 Rh at 2.67 to 2.73 Å, 3 Ir (1 at 2.68, 1 at 2.69 and 1 at 2.70 Å) and 1 Pt at 2.73 Å [cuboctahedron]", "Pt": "10 Rh at 2.70 to 2.73 Å and 2 Ir at 2.73 Å [cuboctahedron]"}, "lowest_mixture_of_other_formulas": [{"formula": "Rh2Ir", "space_group": "Immm", "share_of_atoms": 0.542, "formation_energy_eV_per_atom": -0.025, "structure_is_from": "Alexandria"}, {"formula": "Rh2IrPt", "space_group": "P4/mmm", "share_of_atoms": 0.333, "formation_energy_eV_per_atom": -0.05, "structure_is_from": "our own calculations"}, {"formula": "Rh4Ir5", "space_group": "I4/mmm", "share_of_atoms": 0.125, "formation_energy_eV_per_atom": -0.028, "structure_is_from": "OQMD"}], "energy_above_that_mixture_meV_per_atom": 8}, "structure": {"cell": {"a": 4.685, "b": 5.411, "c": 7.155, "alpha": 100.89, "beta": 109.13, "gamma": 90}, "sites": [["Rh", "1a", 0, 0, 0], ["Rh", "2i", 0.1682, 0.4162, 0.6631], ["Rh", "2i", 0.3342, 0.8356, 0.3365], ["Rh", "2i", 0.496, 0.2465, 0.0003], ["Ir", "2i", 0.1646, 0.9155, 0.6673], ["Ir", "2i", 0.3376, 0.3318, 0.3364], ["Pt", "1c", 0, 0.5, 0]], "relaxed_in": "r²SCAN", "before_relaxation": {"source": "a calculated one from the Alexandria database", "space_group": "P-1", "cell": {"a": 4.731, "b": 5.455, "c": 7.228, "alpha": 100.95, "beta": 109.04, "gamma": 90.01}, "sites": [["Rh", "1a", 0, 0, 0], ["Rh", "2i", 0.168, 0.4162, 0.6632], ["Rh", "2i", 0.334, 0.8357, 0.3364], ["Rh", "2i", 0.496, 0.2466, 0.0007], ["Ir", "2i", 0.1647, 0.9155, 0.6671], ["Ir", "2i", 0.3373, 0.332, 0.3362], ["Pt", "1c", 0, 0.5, 0]]}}, "notes_on_the_results": {"notes": ["No lower state came from starting with parallel or opposed spins."]}, "run_times": {"relaxation_and_ground_state": ["The learned potential PET-MAD, first guess at the structure, which DFT may not use (12 atoms): 17 s on 4 vCPUs (AMD EPYC).", "Our DFT code, r²SCAN single point (12 atoms, 60 k-points, spin-polarised): 46 s on 4 vCPUs (Intel Xeon).", "Our DFT code, r²SCAN single point, 22 runs (12 atoms): from 11 s to 51 s (both of those: 216 k-points, spin-polarised, light settings) on 16 vCPUs, summing to 10 min.", "Our DFT code, r²SCAN relaxation, 2 runs (12 atoms, 4 steps): 16 s (240 k-points) and 39 s (540 k-points) on 16 vCPUs.", "Our DFT code, r²SCAN single point with band energies (12 atoms, 280 k-points, bands at 580 k-points): 39 s on 16 vCPUs (Intel Xeon).", "Our DFT code, r²SCAN single point with density of states (12 atoms, 120 k-points, 960-point k-mesh for the density of states): 33 s on 16 vCPUs (Intel Xeon).", "Our DFT code, r²SCAN+SOC single point with density of states (12 atoms, 120 k-points, 960-point k-mesh for the density of states): 2.0 min on 16 vCPUs (Intel Xeon).", "Together these used 3.9 vCPU-hours."]}}